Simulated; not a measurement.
{"formula": "Sc4PdAl", "space_group": "F-43m", "property": "orbital make-up of the electronic states", "method": {"name": "r²SCAN, with Löwdin's projections of the states", "program": "our DFT code", "known_error": "In our tests on 61 crystals, our DFT code and VASP agreed within 0.05 eV on a centre and 1 point on a share nine times in ten, but another choice of orbitals often changes a share by 10 to 60% of itself, and typically moves a centre by 0.1 eV, or by 0.3 for an early metal's d and 0.7 for a metal's p."}, "notes": ["Our DFT code projects the states on free atoms' orbitals, made orthogonal by Löwdin's method, and our own script averages over energy, so counts and shares are approximate.", "A shell's centre is the mean energy of the middle 80% of its filled states, over all its element's atoms, and its marks are the means around their 10% and 90% points. Its count includes its share of the bonds, so a formally empty shell has one too.", "Energies are from the Fermi level, and states are counted down to −12 eV, or −17 for Sc 3d and Al 3p. A shell may have gaps between its marks, so its centre is a mean and needn't be a level. Weight in a distant band can pull a mark far out, and the centre too.", "Densities of states are of both spins, and are converged to about 5%, except beside narrow peaks and in dips. Those at the Fermi level are averaged over about 0.1 eV, so beside a steep edge they take in its tail.", "The rest of the states lies in shells that aren't named, such as most elements' outer s, or in no orbital, as between the atoms. Most metals' empty p shells aren't projected on, so their neighbours' counts and shares take in part of that weight.", "The d shell of Sc is wide enough to take in part of the neighbours' states, so its weight in the filled states and at the Fermi level can be too high."], "caution": "The crystal's structure or ground state is in some doubt; see the notes after the results.", "values": {"filled_shells": {"Sc 3d": {"electrons_per_atom": 1.8, "centre_eV": -1.33, "lower_mark_eV": -4.0, "upper_mark_eV": -0.2}, "Pd 4d": {"electrons_per_atom": 9.2, "centre_eV": -3.98, "lower_mark_eV": -4.4, "upper_mark_eV": -3.4}, "Al 3p": {"electrons_per_atom": 2.7, "centre_eV": -2.32, "lower_mark_eV": -5.4, "upper_mark_eV": -0.5}}, "states_at_the_fermi_level_per_eV_per_atom": 0.84, "mean_states_per_eV_per_atom_in_ranges_from_the_fermi_level": {"−1.5 to 0 eV": 0.78, "−0.3 to 0 eV": 0.92, "0 to 0.3 eV": 0.84, "0 to 1.5 eV": 1.16}, "shares_at_the_fermi_level_percent": {"Sc 3d": 73, "Al 3p": 6, "Pd 4d": 2, "the rest": 20}, "states_at_the_fermi_level_per_eV_per_atom_of_its_element": {"Sc 3d": 0.92, "Pd 4d": 0.088, "Al 3p": 0.29}}, "structure": {"cell": {"a": 12.678}, "sites": [["Sc", "16e", 0.1084, 0.1084, 0.1084], ["Sc", "24f", 0.3154, 0, 0], ["Sc", "24g", 0.5582, 0.25, 0.25], ["Pd", "16e", 0.8966, 0.8966, 0.8966], ["Al", "16e", 0.3315, 0.3315, 0.3315]], "relaxed_in": "r²SCAN", "starting_structure": "a calculated one from the Alexandria database"}, "ground_state": {"method": "r²SCAN", "program": "our DFT code", "energy_above_hull_meV_per_atom": 8, "magnetic_order": "ferromagnetic"}, "notes_on_the_results": {"notes": ["Within 1.5 eV of the Fermi level the density of states, per eV and atom and averaged over about 0.1 eV, is highest (1.75) at the upper end of that range. Within 1.5 eV of the Fermi level it is lowest (0.44) at −1.30 eV.", "The remaining notes are on the crystal's structure and ground state.", "DFT often gives a metal weak moments that the real one lacks, so this one's may not be real."]}, "run_times": {"this_property": ["Our DFT code, r²SCAN single point with density of states (24 atoms, 5×5×5 k-mesh, 9×9×9 k-mesh for the density of states, spin-polarised): 2.9 min on 16 vCPUs (Intel Xeon)."]}}